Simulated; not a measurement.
{"formula": "La3NiSn3", "space_group": "C2/m", "property": "magnetic ground state among collinear orders", "method": {"name": "r²SCAN", "program": "dft", "known_error": "On metals with no moment on V to Ni or in an f shell in our tests, it told rightly whether a magnet has a net moment or is an antiferromagnet in 4 of 7, gave moments to 7 of 18 that have no magnetic order, and made weak magnets' moments several times too large. Its competing phases and elements may have used any of our builds. Put on one zero, their energies agreed within 0.13 meV per atom in nine of ten, but about one magnetic run in fifty ended in another state."}, "notes": ["The moments are spins alone, and a site's is that within a sphere whose radius is about 0.4 of its atom's shortest bond.", "A label such as La2 counts that element's sites, in the structure's order.", "The values with spin–orbit coupling rest on a further run, with no atom moved and the spins started along c. All the others leave it out."], "caution": "Some of these results are doubtful; see the notes after them.", "values": {"magnetic_order": "ferromagnetic", "kind_of_order_is_decided_in_this_method": false, "net_moment_μB_per_formula_unit": 0.95, "magnetisation_T": 0.056, "site_moments_μB": {"La2": 0.19, "La3": 0.1, "Ni": 0.03}, "spin_polarisation_at_fermi_level_percent": -24, "with_spin_orbit": {"sizes_of_spin_moments_μB": {"La": {"from": 0.03, "to": 0.19}}, "net_spin_moment_μB_per_formula_unit": 0.97}, "without_it_on_the_same_k_points": {"sizes_of_spin_moments_μB": {"La": {"from": 0.03, "to": 0.19}}, "net_spin_moment_μB_per_formula_unit": 0.98}, "list_of_orders": [{"order": "parallel spins", "energy_meV_per_magnetic_atom": 0}, {"order": "spins opposed in all of the La2–La2 pairs at 12.44 Å", "energy_meV_per_magnetic_atom": 0.7}, {"order": "no moments", "energy_meV_per_magnetic_atom": 21}]}, "structure": {"cell": {"a": 11.706, "b": 4.635, "c": 15.551, "beta": 110.53}, "sites": [["La", "4i", 0.0256, 0, 0.3875], ["La", "4i", 0.0999, 0, 0.9201], ["La", "4i", 0.2488, 0, 0.2389], ["Ni", "4i", 0.2542, 0, 0.6085], ["Sn", "4i", 0.3383, 0, 0.4622], ["Sn", "4i", 0.3808, 0, 0.9219], ["Sn", "4i", 0.4551, 0, 0.7556]], "relaxed_in": "r²SCAN", "starting_structure": "a calculated one from the Alexandria database"}, "ground_state": {"method": "r²SCAN", "program": "dft", "energy_above_hull_meV_per_atom": 26}, "notes_on_the_results": {"notes": ["By their coarse meshes of k-points, the list's energies can be several meV off.", "The polarisation is averaged over about 0.1 eV, and is negative since it favours the minority spin.", "The magnetic order is undecided, since the lowest states are too close to rank with confidence. One of them has opposed spins and no net moment, and the values are for another. DFT often gives a metal weak moments that the real one lacks, so this one's may not be real.", "This is the lowest state found from 13 collinear starts. The list's distances and energies, per magnetic atom, are from rougher runs with fewer k-points, on the structure relaxed from parallel spins. With the full k-points, and relaxed only where that promised a gain, the best other state lies within 0.1 meV per magnetic atom of it. The atoms that count as magnetic here are 2/3 of the La."]}}